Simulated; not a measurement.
{"formula": "Zr4GeSi", "space_group": "P4/mcc", "property": "surface energy and work function", "of": {"face": "(0 0 1)", "terminations": ["GeSi, with 4 Zr at 1.34 Å beneath it as cut", "4 Zr, with GeSi at 1.34 Å beneath it as cut"]}, "method": {"name": "r²SCAN on a slab", "program": "dft", "known_error": "In our r²SCAN tests, work functions were 0.2 eV too low on average and up to 0.7 (37 faces of 16 crystals), and five elements' mean surface energies within 21% of measurement; compounds' are untested."}, "notes": ["The surface stress is rough: in our test on one face of a metal, it went from 0.8 to 1.9 N/m with the mesh and the thickness.", "The slab's two sides differ, so its energy and stress are their means, and any pair of numbers is in the order of the terminations.", "The slab is bare and stoichiometric. A learned potential (PET-OMat) chose its cut and starting positions, from which r²SCAN relaxed it, with its middle held. A reconstruction may have been missed, and no other thickness was tried."], "values": {"mean_surface_energy_J_per_m2": 2.12, "work_function_eV": [4.81, 3.94], "mean_tensile_surface_stress_averaged_over_directions_N_per_m": 1.5, "outer_atoms_move_out_from_slab_middle_A": [{"Ge": -0.12, "Si": -0.23}, {"Zr": -0.11}]}, "structure": {"cell": {"a": 6.651, "c": 5.349}, "sites": [["Zr", "8m", 0.1597, 0.3459, 0], ["Ge", "2a", 0, 0, 0.25], ["Si", "2c", 0.5, 0.5, 0.25]], "relaxed_in": "r²SCAN", "starting_structure": "a calculated one from the Alexandria database", "slab": {"atoms": 24, "thickness_A": 10.7, "surface_cell": {"a": 6.65, "b": 6.65, "gamma": 90.0}}}, "ground_state": {"method": "r²SCAN", "program": "dft", "energy_above_hull_meV_per_atom": 1, "magnetic_order": "none"}, "notes_on_the_results": {"notes": ["The cut breaks 27.1 Zr–Zr (3.20 to 3.42 Å), 9.0 Zr–Ge (2.87 Å), 9.0 Zr–Si (2.82 Å), 2.3 Ge–Ge (2.67 Å) and 2.3 Si–Si (2.67 Å) bonds per nm², for the two new faces together.", "Another cut of this face gives 2.05 J/m²."]}, "run_times": {"this_property": ["The learned potential PET-OMat, first guess at the structure, which DFT may not use (12 atoms): 6 s on 4 vCPUs (Intel Xeon).", "The learned potential PET-OMat, screening and relaxations of candidate slabs, 4 runs (at most 112 atoms): from 31 s (1 face) to 2.9 min (13 faces) on 16 vCPUs (AMD EPYC), summing to 4.8 min.", "r²SCAN relaxation in a fixed cell, 5 runs (cell with vacuum): from 27 s (24 atoms, 36 k-points, 5 steps) to 2.7 min (36 atoms, 30 k-points, 5 steps) on 16 vCPUs, summing to 6.1 min.", "r²SCAN single point, 10 runs: from 14 s (12 atoms, 1,053 k-points) to 76 s (48 atoms, 45 k-points, cell with vacuum) on 16 vCPUs (AMD EPYC), summing to 6.3 min.", "Together these used 4.6 vCPU-hours.", "These runs were for 5 cuts of its faces together."]}}